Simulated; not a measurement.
{"material": "amorphous Si₆₆Al₁₇B₁₇ oxynitride with 54% N", "family": "silicate glasses and oxynitrides", "design": {"base": "Si", "second": "Al", "second_percent": 17, "third": "B", "third_percent": 17, "fourth": null, "fourth_percent": 0, "nitrogen": 54}, "nominal_atomic_percent": {"Al": 6.96, "B": 6.96, "N": 31.88, "O": 27.15, "Si": 27.04}, "method": "One cell of this glass, which learned potentials quenched from the melt and DFT then relaxed. One cell's values scatter about the glass's. Springs kept the hot anions from pairing. So fast a quench leaves more disorder than a real glass has, and the composition may really crystallise or unmix. VASP then calculated the cells in r²SCAN+rVV10 at one k-point, without spin. A cell counts as relaxed if no force is over 0.15 eV/Å. A learned potential proposes how the ions follow a strain or a field, and directions in which it slides are pinned. That can leave one cell's modulus a fifth too high. The moduli are Voigt's averages, an upper bound. Neighbours are counted within 1.32 times the cation's usual distance to its three nearest anions, and their means are over the cations. The mean bond length averages each kind of bond's median. The formation energy is from the elements' crystals and molecules, whose runs had their own cutoff and k-meshes, with no correction. The electrons' responses are plain r²SCAN's. The spectrum is of independent electrons on a finer mesh, with the empty bands raised by HSE06's shift. Tauc's line is fitted where α is 30,000 to 200,000 per cm, and no gap is given where it ends well below the cells' lowest transitions. The index is at 633 nm, from ε∞ in a finite field, with that spectrum's dispersion.", "check_against_measurements": {"summary": "Against measurements on dense films and bulk glasses of oxides and oxynitrides, this method's mean error, and its root-mean-square error in a change, were: density 1% low and 5% (45 cases); Young's modulus 18% low and 21% (29 cases); index 1% high and 3% (34 cases); dielectric constant κ 3% low and 37% (76 cases); Tauc gap 13% low and 23% (31 cases, and 1 with no value). Over amorphous materials of all sorts, they were 1% high and 2% for 50 bond lengths, and 1% high and 13% for 53 coordination numbers. No formation energy or thermal conductivity was compared.", "properties": {"density": {"bar": "met", "least_change_taken_as_resolved": "12%"}, "Young's modulus": {"bar": "missed, with an error in a change of 21% (23% among films), against a bar of 11% and 64% for predicting no change", "least_change_taken_as_resolved": "26%"}, "refractive index": {"bar": "missed, with an error in a change of 4.1% among films, against a bar of 3.5% and 19% for predicting no change", "least_change_taken_as_resolved": "7%"}, "dielectric constant κ": {"bar": "missed, with an error in a change of 37% (45% among films), against a bar of 15% and 90% for predicting no change", "least_change_taken_as_resolved": "45%"}, "Tauc gap": {"bar": "missed, with an error in a change of 23%, against a bar of 9% and 39% for predicting no change", "least_change_taken_as_resolved": "26%"}, "mean bond length": {"bar": "missed, with an error in a change of 2.7% among films, against a bar of 2% and 22% for predicting no change", "least_change_taken_as_resolved": "4%"}, "mean coordination number": {"bar": "missed, with an error in a change of 13% (15% among films), against a bar of 10% and 69% for predicting no change", "least_change_taken_as_resolved": "17%"}}}, "caution": "Some of these results are doubtful; see the notes after them.", "atoms_in_the_cell": {"Al": 7, "B": 7, "N": 32, "O": 27, "Si": 27}, "density_g_per_cm3": 2.784, "youngs_modulus_gpa": 165.994, "mean_coordination": 3.878, "mean_bond_length_angstrom": 1.691, "formation_energy_ev_per_atom": -1.831, "static_dielectric_constant": 6.983, "refractive_index": 1.822, "tauc_gap_ev": 4.938, "bulk_modulus_gpa": 114.812, "shear_modulus_gpa": 65.921, "electronic_dielectric_constant": 3.246, "hse06_gap_between_levels_at_gamma_ev": 4.359, "failures": [], "structure_from_the_learned_potential": {"cubic_cell_side_angstrom": 10.446, "positions_angstrom": {"Al": [[6.95, 7.428, 0.573], [1.449, 7.537, 10.366], [1.46, 0.831, 4.088], [2.846, 2.182, 1.268], [5.824, 8.855, 8.365], [0.751, 6.347, 7.695], [5.03, 2.9, 7.369]], "B": [[1.297, 7.545, 4.884], [9.834, 1.072, 9.596], [4.159, 6.732, 1.185], [8.809, 5.774, 2.978], [4.36, 4.699, 5.33], [3.09, 6.779, 3.417], [6.472, 0.723, 6.406]], "N": [[8.823, 2.789, 3.691], [0.702, 7.383, 6.127], [1.647, 1.028, 2.225], [5.068, 4.539, 6.569], [2.766, 2.829, 7.936], [2.325, 1.59, 5.574], [5.189, 1.446, 6.226], [7.863, 1.086, 5.956], [2.13, 7.566, 8.464], [8.527, 1.002, 8.977], [3.506, 9.489, 6.364], [6.85, 7.792, 3.647], [1.833, 6.481, 4.078], [4.024, 7.709, 4.055], [0.535, 3.992, 5.438], [2.36, 3.697, 0.352], [0.386, 2.035, 9.092], [6.525, 2.849, 8.445], [9.506, 7.051, 7.949], [4.105, 9.386, 9.067], [7.911, 8.734, 1.429], [3.695, 0.041, 4.099], [5.045, 7.169, 8.028], [7.543, 2.403, 0.988], [10.123, 3.69, 0.871], [6.156, 0.14, 2.585], [4.511, 1.891, 1.957], [2.99, 4.248, 5.26], [0.906, 4.781, 8.74], [6.669, 10.101, 7.364], [8.761, 5.617, 4.438], [6.435, 6.797, 5.808]], "O": [[8.737, 8.248, 5.477], [1.846, 9.321, 0.31], [1.656, 8.858, 4.43], [7.129, 5.455, 8.014], [1.458, 4.193, 2.838], [3.988, 9.698, 1.47], [3.395, 6.266, 2.204], [9.505, 6.839, 2.498], [10.349, 0.862, 4.796], [1.806, 10.432, 8.12], [8.819, 3.835, 9.009], [10.008, 7.959, 10.373], [1.112, 6.107, 0.857], [8.172, 4.871, 2.2], [7.275, 8.235, 9.325], [8.398, 3.781, 6.398], [3.401, 7.134, 0.084], [8.414, 10.278, 3.586], [2.888, 1.113, 10.142], [5.999, 0.917, 10.305], [10.141, 0.352, 0.256], [8.142, 6.274, 0.002], [3.613, 5.201, 8.855], [9.622, 9.693, 7.348], [0.146, 9.122, 2.164], [5.471, 6.818, 1.136], [4.898, 5.39, 4.234]], "Si": [[7.708, 3.956, 7.864], [1.144, 4.55, 1.27], [2.013, 3.133, 6.157], [3.403, 9.962, 0.005], [8.708, 7.303, 9.363], [4.481, 0.316, 2.646], [9.459, 8.14, 1.534], [7.206, 1.869, 9.688], [7.287, 9.345, 2.876], [2.443, 4.151, 9.155], [8.303, 0.216, 7.43], [10.29, 3.65, 9.562], [3.68, 6.819, 8.899], [1.937, 1.473, 8.736], [5.511, 6.947, 4.371], [8.687, 3.341, 1.923], [0.823, 10.328, 1.325], [1.642, 4.798, 4.341], [9.76, 8.196, 6.715], [5.863, 5.945, 7.141], [3.782, 0.719, 5.711], [8.804, 1.141, 4.479], [9.205, 4.008, 5.001], [7.855, 7.046, 4.91], [2.841, 9.17, 7.899], [3.258, 8.991, 4.765], [6.139, 1.464, 1.436]]}}, "structure_relaxed_by_dft": {"cubic_cell_side_angstrom": 10.431, "positions_angstrom": {"Al": [[6.944, 7.401, 0.563], [1.446, 7.533, 10.348], [1.453, 0.746, 4.109], [2.828, 2.189, 1.308], [5.807, 8.85, 8.359], [0.753, 6.339, 7.684], [4.982, 2.904, 7.381]], "B": [[1.294, 7.549, 4.876], [9.817, 1.066, 9.566], [4.16, 6.699, 1.197], [8.782, 5.764, 2.98], [4.363, 4.683, 5.306], [3.081, 6.757, 3.408], [6.447, 0.732, 6.394]], "N": [[8.804, 2.793, 3.682], [0.734, 7.407, 6.134], [1.652, 1.008, 2.248], [5.051, 4.539, 6.558], [2.784, 2.825, 7.93], [2.3, 1.556, 5.583], [5.168, 1.462, 6.23], [7.842, 1.075, 5.93], [2.137, 7.555, 8.461], [8.504, 1.001, 8.959], [3.513, 9.459, 6.361], [6.853, 7.799, 3.645], [1.825, 6.475, 4.079], [4.023, 7.683, 4.044], [0.529, 3.985, 5.433], [2.36, 3.692, 0.36], [0.38, 2.031, 9.058], [6.485, 2.85, 8.447], [9.487, 7.042, 7.916], [4.102, 9.378, 9.064], [7.901, 8.721, 1.408], [3.716, 0.041, 4.106], [5.038, 7.166, 8.012], [7.525, 2.41, 0.979], [10.108, 3.69, 0.858], [6.155, 0.147, 2.582], [4.51, 1.901, 1.967], [2.993, 4.217, 5.23], [0.913, 4.775, 8.719], [6.645, 10.09, 7.354], [8.744, 5.609, 4.438], [6.425, 6.788, 5.792]], "O": [[8.748, 8.255, 5.459], [1.842, 9.309, 0.308], [1.668, 8.873, 4.404], [7.119, 5.455, 8.005], [1.451, 4.183, 2.828], [3.985, 9.682, 1.48], [3.39, 6.221, 2.207], [9.485, 6.829, 2.499], [10.328, 0.858, 4.807], [1.815, 10.419, 8.119], [8.79, 3.818, 8.995], [10.001, 7.945, 10.342], [1.117, 6.116, 0.867], [8.142, 4.864, 2.197], [7.257, 8.22, 9.305], [8.371, 3.764, 6.394], [3.412, 7.133, 0.096], [8.424, 10.278, 3.545], [2.875, 1.118, 10.15], [5.975, 0.912, 10.296], [10.123, 0.368, 0.261], [8.147, 6.26, 10.425], [3.618, 5.196, 8.863], [9.616, 9.698, 7.344], [0.149, 9.095, 2.15], [5.477, 6.786, 1.154], [4.911, 5.369, 4.208]], "Si": [[7.674, 3.944, 7.857], [1.138, 4.554, 1.263], [2.006, 3.109, 6.127], [3.399, 9.955, 0.016], [8.695, 7.295, 9.33], [4.482, 0.325, 2.649], [9.445, 8.116, 1.522], [7.183, 1.864, 9.671], [7.291, 9.339, 2.853], [2.447, 4.143, 9.151], [8.281, 0.219, 7.407], [10.269, 3.646, 9.526], [3.684, 6.812, 8.896], [1.939, 1.478, 8.732], [5.519, 6.928, 4.341], [8.678, 3.344, 1.91], [0.817, 10.317, 1.327], [1.633, 4.789, 4.33], [9.766, 8.204, 6.704], [5.853, 5.939, 7.127], [3.772, 0.715, 5.721], [8.789, 1.147, 4.466], [9.18, 3.999, 4.999], [7.852, 7.053, 4.907], [2.84, 9.152, 7.89], [3.277, 8.975, 4.758], [6.128, 1.475, 1.44]]}}, "notes_on_the_results": {"known_limit": "Over the 6 cells of amorphous Si₆₆Al₁₇B₁₇ oxynitride with 54% N, 4 of the 42 B atoms have only two neighbours. The learned potential's fast quench often leaves such atoms, so boron's coordination here, and the properties that depend on it, needn't be a real glass's."}, "run_times": ["melt and quench on the learned potential PET-MAD-S 1.6 (with VASP's single points, to correct its pressure), 6 runs (100 to 103 atoms): 5,134 to 7,216 s each on 4 vCPUs (AMD EPYC, Intel Xeon).", "r²SCAN+rVV10 relaxation in VASP, 6 runs (100 to 103 atoms): 331 to 563 s each on 16 vCPUs (AMD EPYC).", "r²SCAN response to a field in VASP, 4 runs (100 atoms): 683 to 970 s each on 16 vCPUs (AMD EPYC).", "r²SCAN+rVV10 force constants in VASP, 4 runs (100 atoms): 319 to 556 s each on 16 vCPUs (AMD EPYC, Intel Xeon).", "r²SCAN+rVV10 elastic constants in VASP, 6 runs (100 to 103 atoms): 364 to 591 s each on 16 vCPUs (AMD EPYC, Intel Xeon).", "HSE06 levels in VASP, 4 runs (100 atoms): 80 to 156 s each on 16 vCPUs (AMD EPYC, Intel Xeon).", "r²SCAN optical spectrum in VASP, 4 runs (100 atoms): 317 to 513 s each on 16 vCPUs (AMD EPYC, Intel Xeon)."]}